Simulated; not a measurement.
{"formula": "CaLaPdGa", "space_group": "Amm2", "property": "electric field gradients and quadrupole couplings", "method": {"name": "r²SCAN", "program": "our DFT code", "known_error": "In our tests on 74 crystals, 83 quadrupole couplings of various elements lay typically 10% from the measured ones, and within 25% four times in five, though small ones can be far off."}, "notes": ["The gradients are for atoms at rest. Vzz is the tensor's principal value of largest size. A coupling is the size of eQVzz/h, for the isotope's tabulated quadrupole moment Q (Stone, IAEA, INDC(NDS)-0833, 2021).", "The gradient at Pd is what is left of large parts that cancel. In our repeats of gradients over 0.3 × 10²¹ V/m² that passed our other checks, our DFT code's and VASP's sizes differed by over a quarter at 3 of 36 sites of Pd and 12 of 55 of Pt."], "caution": "Some of these results are doubtful; see the notes after them.", "values": {"sites": {"Ca": {"Vzz_1e21_V_per_m2": 0.56, "asymmetry": 0.09, "isotope": "43Ca", "quadrupole_coupling_size_MHz": 0.549, "highest_NQR_line_MHz": 0.118}, "La": {"Vzz_1e21_V_per_m2": 2.51, "asymmetry": 0.02, "isotope": "139La", "quadrupole_coupling_size_MHz": 12.5, "highest_NQR_line_MHz": 2.67}, "Pd": {"Vzz_1e21_V_per_m2": 13.9, "asymmetry": 0.02, "isotope": "105Pd", "quadrupole_coupling_size_MHz": 221, "highest_NQR_line_MHz": 66.4}, "Ga": {"Vzz_1e21_V_per_m2": 5.75, "asymmetry": 0.79, "Vzz_axis": "along b", "isotope": "69Ga", "quadrupole_coupling_size_MHz": 23.8, "highest_NQR_line_MHz": 13.1}}}, "structure": {"cell": {"a": 4.389, "b": 4.058, "c": 11.619}, "sites": [["Ca", "2a", 0, 0, 0], ["La", "2b", 0.5, 0, 0.2827], ["Pd", "2a", 0, 0, 0.7056], ["Ga", "2b", 0.5, 0, 0.57]], "relaxed_in": "r²SCAN", "starting_structure": "a calculated one from the Alexandria database"}, "ground_state": {"method": "r²SCAN", "program": "our DFT code", "energy_above_hull_meV_per_atom": 65, "magnetic_order": "none"}, "notes_on_the_results": {"notes": ["By Löwdin's projections, Ga's p orbital along the axis of Vzz holds 0.77 electrons, and the two across it 0.87 each on average. These counts move charge from anions to cations, so they compare only between sites with like neighbours, and to about 0.03 electron. In our tests an imbalance of under 0.2 electron followed the gradient poorly.", "At Ca, La and Pd, a coarser mesh of k-points may change the gradient by up to a quarter, or by 0.04 × 10²¹ V/m² where it is small."]}, "run_times": {"this_property": ["Our DFT code, r²SCAN single point with electric field gradients, 2 runs (4 atoms): 27 s (3,840 k-points) and 51 s (9,996 k-points) on 16 vCPUs (AMD EPYC).", "Our DFT code, r²SCAN single point (4 atoms, 2,112 k-points): 58 s on 4 vCPUs (AMD EPYC).", "Together these used 25 vCPU-minutes."]}}